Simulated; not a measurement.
{"formula": "Pb2CuPuO8", "space_group": "C2/m", "property": "relaxed structure and formation energy", "method": {"name": "r²SCAN", "program": "dft", "known_error": "On compounds of Pa to Cm in our tests, with or without rVV10, it missed over 50 measured formation enthalpies by 0.07 to 0.08 eV per atom and 147 volumes by 2.2% on average."}, "notes": ["A learned potential took the relaxation's first steps, and DFT finished it. No distortion of lower symmetry was looked for, except any that an order of spins or orbitals brings, so the crystal may be unstable against one.", "The values with spin–orbit coupling rest on a further run, with no atom moved and the spins started along c. All the others leave it out. With Pa to Cm we haven't tested the coupling's effect on the formation energy against measurement, and it can differ much between functionals and between programs.", "The hull is built from a list of measured and predicted phases of these elements, in the same method. Most of those were relaxed by a learned potential and then loosely by DFT, which in a few left the potential's cell as it was.", "In our tests the cohesive energies of 22 transition metals missed by 0.4 eV per atom on average, and a compound carries its elements' errors in proportion.", "In our tests the cohesive energies of Th to Cm missed by up to 1 eV per atom.", "Without spin–orbit coupling, which lowers free atoms of Tl, Pb, Bi and Po, the cohesive energy is too high.", "The density takes Pu's mass number as 244.", "A label such as O1 counts that element's sites, in the structure's order.", "The formation energy is relative to fcc Pb, fcc Cu, distorted δ-Pu (not its usual form, antiferromagnetic in r²SCAN, unlike the real metal) and O₂ molecules.", "Our list of phases has no other structure of this formula, so none was compared.", "A partly filled 5f shell has several states in r²SCAN, and a calculation can end in one that is up to 0.1 eV per atom above the lowest, with another gap and another ranking of the magnetic orders.", "The moments on plutonium are the spins alone, without the orbital moment, which opposes the spin and is usually as large or larger. The real moments on plutonium, and their order, may be quite different, or they may vanish.", "Plutonium has no stable isotope, so this crystal is radioactive.", "Its gap is called direct or indirect in the zone of the magnetic cell, which is twice as large as the crystal's primitive cell and folds its bands. r²SCAN puts the filled 5f levels of plutonium too high and the empty ones too low, so the real gap may be much wider than r²SCAN's, as it was by 1.5 to 2 eV in our tests of three dioxides.", "r²SCAN can choose the wrong magnetic order, or give one to a crystal that really has none."], "structure": {"cell": {"a": 7.367, "b": 6.988, "c": 6.514, "beta": 96.83}, "sites": [["Pb", "4i", 0.4569, 0, 0.2365], ["Cu", "2a", 0, 0, 0], ["Pu", "2c", 0, 0, 0.5], ["O", "4g", 0, 0.2933, 0], ["O", "4h", 0, 0.3102, 0.5], ["O", "4i", 0.1672, 0, 0.241], ["O", "4i", 0.2007, 0, 0.6942]], "relaxed_in": "r²SCAN", "before_relaxation": {"source": "a calculated one from the Alexandria database", "space_group": "C2/m", "cell": {"a": 7.523, "b": 6.956, "c": 6.738, "beta": 97.22}, "sites": [["Pb", "4i", 0.4504, 0, 0.2333], ["Cu", "2a", 0, 0, 0], ["Pu", "2c", 0, 0, 0.5], ["O", "4g", 0, 0.2835, 0], ["O", "4h", 0, 0.305, 0.5], ["O", "4i", 0.1529, 0, 0.2447], ["O", "4i", 0.203, 0, 0.685]]}}, "values": {"formation_energy_eV_per_atom": -1.445, "energy_above_hull_meV_per_atom": 63, "cohesive_energy_eV_per_atom": 4.4, "band_gap_eV": 0.69, "gap_is_direct": true, "least_direct_gap_eV": 0.69, "density_g_per_cm3": 8.48, "volume_Å3_per_atom": 13.87, "magnetic_order": "antiferromagnetic", "kind_of_order_is_decided_in_this_method": true, "net_moment_μB_per_formula_unit": 0.0, "formation_energy_with_spin_orbit_eV_per_atom": -1.44, "band_gap_with_spin_orbit_eV": 0.65, "dimensions_of_bonding": 3, "is_polar": false, "nearest_neighbours_Å": {"Pu–O": 1.83, "Cu–O": 1.88, "Pb–O": 2.14}, "neighbours": {"Pb": "6 O (1 at 2.14, 4 at 2.16 and 1 at 2.51 Å)", "Cu": "6 O (2 at 1.88, 2 at 2.05 and 2 at 2.62 Å)", "Pu": "6 O (2 at 1.83, 2 at 2.17 and 2 at 2.20 Å, the nearest two 180° apart) [PuO₆ octahedron, uneven bonds]", "O1": "1 Cu at 2.05 Å and 2 Pb at 2.16 Å", "O2": "2 Pb at 2.16 Å and 1 Pu at 2.17 Å", "O3": "1 Cu at 1.88 Å, 1 Pb at 2.14 Å and 1 Pu at 2.20 Å", "O4": "1 Pu at 1.83 Å, 1 Pb at 2.51 Å and 1 Cu at 2.62 Å"}, "shortest_distances_of_other_pairs_Å": {"Pb–Pb": 3.22, "Cu–Pu": 3.26, "Pb–Cu": 3.53, "Pb–Pu": 3.89}, "lowest_mixture_of_other_formulas": [{"formula": "PbO2", "space_group": "P4_2/mnm", "share_of_atoms": 0.5, "formation_energy_eV_per_atom": -0.964, "structure_is_from": "the Materials Project"}, {"formula": "PuO2", "space_group": "Fm-3m", "share_of_atoms": 0.25, "formation_energy_eV_per_atom": -3.581, "structure_is_from": "the Materials Project"}, {"formula": "Cu3O4", "space_group": "P2_1/c", "share_of_atoms": 0.194, "formation_energy_eV_per_atom": -0.668, "structure_is_by_analogy": true}, {"formula": "O2", "space_group": "C2/m", "share_of_atoms": 0.056, "formation_energy_eV_per_atom": -0.028, "structure_is_from": "the Materials Project"}], "energy_above_that_mixture_meV_per_atom": 63}, "notes_on_the_results": {"notes": ["Through its 6 O, Pb shares edges with 2 Pb, and corners with 4 Cu and 4 Pu. Through its 6 O, Cu shares edges with 2 Pu, and corners with 8 Pb. Through its 6 O, Pu shares edges with 2 Cu, and corners with 8 Pb.", "Spin–orbit coupling changes the gap by at most a third, and on average narrows the direct gaps by under a third of the least one, so the bands are taken not to be inverted by it."]}, "run_times": {"relaxation_and_ground_state": ["The learned potential PET-OMat, first guess at the structure, which DFT may not use (12 atoms): 7 s on 4 vCPUs (Intel Xeon).", "r²SCAN single point, 8 runs (12 atoms): from 20 s (75 k-points, light settings) to 82 s (96 k-points, spin-polarised, light settings) on 4 vCPUs (Intel Xeon), summing to 7.9 min.", "r²SCAN single point, 17 runs (spin-polarised): from 17 s (24 atoms, 36 k-points, light settings) to 3.1 min (24 atoms, 48 k-points, light settings) on 16 vCPUs (Intel Xeon), summing to 17 min.", "r²SCAN relaxation, 2 runs (spin-polarised): 4.7 min (24 atoms, 60 k-points, 6 steps) and 7.6 min (12 atoms, 240 k-points, 14 steps) on 16 vCPUs (Intel Xeon).", "r²SCAN single point with band energies, 4 runs (24 atoms, spin-polarised): from 83 s (40 k-points, bands at 13 k-points) to 5.7 min (128 k-points, bands at 238 k-points) on 16 vCPUs (Intel Xeon), summing to 14 min.", "r²SCAN+SOC single point with band energies, 2 runs (24 atoms, 40 k-points): 11 min (bands at 13 k-points) and 58 min (with a search for the band edges over many further k-points) on 16 vCPUs (Intel Xeon).", "Together these used 31 vCPU-hours."]}}